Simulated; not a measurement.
{"title": "the dangling bond of (*Ge)₃Ge• taking F from SF₄, on Ge(111), with one H on each top Ge atom", "sort": "a dangling bond's halogenation", "process": "chemical etching, by neutral molecules or atoms in a vacuum, with no ions, light or solvent", "equation": "(*Ge)₃Ge• + SF₄(g) → (*Ge)₃GeF + SF₃(g)", "notation": "A star marks an atom that is bound to the rest of the solid, a dot a dangling bond, and (g) one molecule or atom in the gas.", "surface": "Ge(111), with one H on each top Ge atom. On the reacting Ge atom, H was taken off, which leaves a dangling bond.", "molecules": ["SF₄, sulfur tetrafluoride"], "series": [{"series": "A dangling bond takes a halogen from a molecule (the surface: Ge(111), with one H on each top Ge atom; the site: 1; the atom's end groups: none; the atom's bonds to the solid: 3)", "what_changes": "the etchant", "here": "SF₄"}, {"series": "A dangling bond takes a halogen from a molecule (the etchant: SF₄; the atom's end groups: none; the atom's bonds to the solid: 3)", "what_changes": "the surface and its site", "here": "Ge(111), with one H on each top Ge atom; site 1; (*Ge)₃Ge"}], "method": {"slab": "The slab was cut from the bulk crystal, with 3 bilayers and an H-capped back. The lowest bilayer and its H are held. For this record DFT relaxed all but the 27 held atoms of the slab's 71 (Ge₅₄H₁₇), in a periodic cell of 12.00 by 12.00 Å at 120° (1.25 nm²) that is 27.5 Å high. The cell's sides and the held atoms' places were set beforehand, with our DFT code, another plane-wave PAW code.", "dft": "Plane-wave PAW DFT in VASP 6.6.1, with a cutoff of 500 eV, a 2×2 mesh of k-points shifted from Γ by 0.5 and 0.5 of a step, Gaussian smearing of 0.01 eV and a dipole correction. Each gas is one molecule in a box, at the same cutoff. The PAW datasets are VASP's F_GW_new, Ge_GW, Ge_d, H_GW and S_h, whose projectors are applied in real space on slabs. Of an element's two, the one with the d shell as valence is for its atoms in the bonds that the search named, those that leave, those bound to N, O or F before the step, and a gas's. Structures were converged on r²SCAN+rVV10's own forces, to 0.045 eV/Å unless a doubt says otherwise, by our optimiser, in which a learned potential only chooses the next point. Each energy is then a single point from a fresh start, with its total moment held at a whole number. Where a closed shell on a slab had orbitals that polarise easily, or a narrow gap, a start with opposed moments was tried too, and a triplet if that won, if the gap was narrow or, in r²SCAN+rVV10, if one atom had filled and empty levels close together. A molecule with a small gap was tried at other total moments. Other methods began from r²SCAN+rVV10's moments, and on a slab kept an open shell's total. The lowest state is given, and that search can miss a lower one. The values in HSE06-D3(BJ), rev-vdW-DF2 and RPBE are such single points on r²SCAN+rVV10's structures, and not those methods' own minima or saddles. RPBE has no dispersion term, so can put a state that dispersion binds, as it does a large adsorbed molecule, far too high. Short launches in RPBE start each run, seed its spins, and print the charges of r²SCAN+rVV10's orbitals, which they then hold still. Their energies and forces, of which VASP can warn, aren't used. HSE06's exact exchange is on VASP's coarser grid (PRECFOCK = Fast), which by an estimate puts about 1% of such cases off by 0.02 to 0.05 eV, or over 10% of a small value.", "search": "Paths were searched with the potential PET-MAD (PET-MAD-S 1.6, learned from r²SCAN without spin), with D3(BJ) added. From 2 choices of reacting atoms it relaxed 112 poses with the bonds half made, tried to climb from 16 of them to saddles, and drove the bonds from 10 other starts, and found 13 paths, repeats included. 5 of the lowest paths were then tried in DFT. The record gives one that runs downhill from the gas if there is one, and otherwise the lowest, preferring those without side reactions. Each saddle has a negative curvature in DFT, and was followed down on both sides. A lower path, or another reaction altogether, may exist. Any barrier between the gas and the path's start wasn't searched for in DFT. Beside those counts, a second search from 40 new starts, with another learned potential, offered DFT two further paths. The path that is given came from it. The lowest product was also sought by a second search, from new starts.", "clusters": "A value “on a cluster” is the slab's in HSE06-D3(BJ), plus the named method's less HSE06-D3(BJ)'s on H9F4Ge4S, which is cut from each structure around the reacting atoms, with H on its 9 cut bonds. A gas is its own cluster. Those runs are PySCF's, all-electron and scalar-relativistic (X2C), with density fitting and no counterpoise correction. The functionals are in x2c-TZVPPall with added diffuse functions, and the VV10 and rVV10 terms are evaluated on densities that were converged without them. Whatever the cluster leaves out, such as most of a molecule's binding by dispersion, stays the hybrid's. As a test of the cut, the change from r²SCAN+rVV10 to HSE06-D3(BJ) in the barrier differs by 0.03 eV between cluster and slab, or 7% of that value. In six steps of deposition, ωB97M-V's values on a cluster lay a mean 0.07 eV (6%) from its values on the whole slab in our DFT code, mostly binding more, and 0.19 eV (25%) for one adsorption.", "zero_point_terms": "They are harmonic, from the vibrations of 9 atoms at and around the reacting bonds, with all the others held. DFT's are from central differences of 0.03 Å, which soften the turning of an X–H, so that a free H₂'s or HF's reads up to about 200i cm⁻¹. "}, "known_errors": ["For five abstractions of H from silanes and germane by H or Br atoms in the gas, whose measured activation energies are 0.03 to 0.22 eV, r²SCAN+rVV10 and HSE06-D3(BJ) gave no barrier, and CCSD(T) on r²SCAN+rVV10's paths was 67% too low, so all missed our mark. These checks, and any counts of repeated searches, are from calculations in our DFT code, another code. The quickest 26 of 28 steps that were searched afresh in both codes had the same sort of outcome, though in one a search found only a part of the path. Their r²SCAN+rVV10 barriers and other energies differed by a mean 0.018 eV (under 2%), and by at most 0.05 eV but for two reaction energies (0.13 and 0.28 eV), whose searches probably found different products. The other 2 weren't compared.", "In a random 44 steps with a whole barrier, a harder search from another seed moved that by a mean 0.04 eV (3%), and lowered no highest saddle by over 0.05 eV, but in two it found only a barrier 0.3 or 0.5 eV (5 or 48%) higher. Of eight with a partial or stray path, it lowered one by 1.05 eV (75% of those barriers' mean). Of 11 with no barrier, it gave a saddle in one. ", "Energies are electronic ones, extrapolated to no smearing, with no zero-point, thermal or entropy terms and no spin–orbit coupling. They hold for this slab and coverage, and the slab's size wasn't varied for this case."], "doubts": ["Semilocal DFT spreads an unpaired electron too widely, which usually lowers a radical's barriers, and can remove them.", "Some of these results are doubtful; see the notes after them."], "reacting_bonds": {"mechanism_searched": "The reacting Ge atom takes F from the molecule, whose rest leaves as a radical.", "site_and_mechanism": "directly", "bonds_to_form": ["Ge46–F73"], "bonds_to_break": ["F73–S72"]}, "outcome": "One saddle was found on the path.", "values": [{"quantity": "barrier", "definition": "The energy of the saddle less that of the path's start.", "eV": {"r²SCAN+rVV10": 0.48, "HSE06-D3(BJ)": 0.61, "rev-vdW-DF2": 0.35, "RPBE": 0.48, "ωB97M-V on a cluster": 0.53}, "agreement": "The slab's 3 methods with dispersion span 0.26 eV, or 54% of r²SCAN+rVV10's value.", "zero_point_term_to_add_eV": {"r²SCAN+rVV10": -0.04}}, {"quantity": "saddle's energy from the gas", "definition": "The energy of the saddle less that of the reactants apart. It's negative where the saddle lies below the gas's level.", "eV": {"r²SCAN+rVV10": -0.06, "HSE06-D3(BJ)": 0.22, "rev-vdW-DF2": -0.13, "RPBE": 0.61, "ωB97M-V on a cluster": 0.32}, "agreement": "The slab's 3 methods with dispersion disagree on the sign, and span 0.35 eV. RPBE, without dispersion, has the opposite sign to r²SCAN+rVV10. ωB97M-V on a cluster has the opposite sign to r²SCAN+rVV10.", "zero_point_term_to_add_eV": {"r²SCAN+rVV10": -0.04}}, {"quantity": "reverse barrier", "definition": "The energy of the saddle less that of the path's end.", "eV": {"r²SCAN+rVV10": 1.04, "HSE06-D3(BJ)": 1.24, "rev-vdW-DF2": 0.96, "RPBE": 1.37, "ωB97M-V on a cluster": 1.33}, "agreement": "The slab's 3 methods with dispersion span 0.28 eV, or 27% of r²SCAN+rVV10's value.", "zero_point_term_to_add_eV": {"r²SCAN+rVV10": 0.0}}, {"quantity": "largest rise", "definition": "Each method's own largest rise from one state to a later one, between the reactants and the products, among the states that it calculated. In r²SCAN+rVV10 it's from the path's start to the saddle.", "eV": {"r²SCAN+rVV10": 0.48, "HSE06-D3(BJ)": 0.61, "rev-vdW-DF2": 0.35, "RPBE": 0.61, "ωB97M-V on a cluster": 0.53}, "agreement": "The slab's 3 methods with dispersion span 0.26 eV, or 54% of r²SCAN+rVV10's value.", "zero_point_term_to_add_eV": {"r²SCAN+rVV10": -0.04}}, {"quantity": "adsorption energy", "definition": "The energy of the path's start less that of the reactants apart. It's negative where the gas binds, before any of its bonds parts. In that state it already has a chemical bond to the surface (Ge46–S72 at 2.59 Å). Only places near the reacting sites were searched.", "eV": {"r²SCAN+rVV10": -0.54, "HSE06-D3(BJ)": -0.39, "rev-vdW-DF2": -0.48, "RPBE": 0.13, "ωB97M-V on a cluster": -0.21}, "agreement": "The slab's 3 methods with dispersion agree on the sign, and span 0.15 eV, or 28% of r²SCAN+rVV10's value. RPBE, without dispersion, has the opposite sign to r²SCAN+rVV10.", "zero_point_term_to_add_eV": {"r²SCAN+rVV10": 0.0}}, {"quantity": "reaction energy", "definition": "The energy of the products apart less that of the reactants apart. It's negative where the step releases energy. The surface after was relaxed from this path's end, and may not be in its lowest form.", "eV": {"r²SCAN+rVV10": -0.8, "HSE06-D3(BJ)": -0.75, "rev-vdW-DF2": -0.79, "RPBE": -0.84, "ωB97M-V on a cluster": -0.72}, "agreement": "The slab's 3 methods with dispersion agree on the sign, and span 0.05 eV, or 6% of r²SCAN+rVV10's value. RPBE, without dispersion, has the same sign as r²SCAN+rVV10.", "zero_point_term_to_add_eV": {"r²SCAN+rVV10": -0.06}}, {"quantity": "reaction energy before anything leaves", "definition": "The energy of the path's end less that of the reactants apart.", "eV": {"r²SCAN+rVV10": -1.1, "HSE06-D3(BJ)": -1.02, "rev-vdW-DF2": -1.09, "RPBE": -0.75, "ωB97M-V on a cluster": -1.0}, "agreement": "The slab's 3 methods with dispersion agree on the sign, and span 0.08 eV, or 7% of r²SCAN+rVV10's value. RPBE, without dispersion, has the same sign as r²SCAN+rVV10.", "zero_point_term_to_add_eV": {"r²SCAN+rVV10": -0.05}}, {"quantity": "desorption energy of what leaves", "definition": "The energy of the products apart less that of the path's end. It includes the surface's relaxation afterwards, and no barrier to it was searched for.", "eV": {"r²SCAN+rVV10": 0.3, "HSE06-D3(BJ)": 0.27, "rev-vdW-DF2": 0.3, "RPBE": -0.09, "ωB97M-V on a cluster": 0.28}, "agreement": "The slab's 3 methods with dispersion agree on the sign, and span 0.03 eV, or 10% of r²SCAN+rVV10's value. RPBE, without dispersion, has the opposite sign to r²SCAN+rVV10.", "zero_point_term_to_add_eV": {"r²SCAN+rVV10": -0.01}}], "rate_constants": {"about": "log₁₀ of rates in s⁻¹ over one saddle at one site, by harmonic transition-state theory. Each takes its method's energies, and r²SCAN+rVV10's quantum vibrations of the atoms that the zero-point terms cover, with those under 50 cm⁻¹ raised to that. The spread is that of the methods with dispersion. It isn't the whole error, since tunnelling, other paths, anharmonic motion and the other atoms' entropy are left out. None is given where a barrier is too low for the theory, or from a molecule that the method binds by under 3kT. They haven't been checked against measurements, and aren't rates of growth or etching.", "tables": [{"of": "From the gas over the saddle. It's for a free site and an ideal gas at 1 Torr, and holds while adsorbed molecules mostly desorb again. None is given where they would mostly fill the site.", "rates": [{"celsius": 25, "log10_per_second": {"r²SCAN+rVV10": 2.4, "HSE06-D3(BJ)": -2.3, "rev-vdW-DF2": 3.5, "RPBE": -9.0, "ωB97M-V on a cluster": -4.1}, "spread_in_decades": 7.6}, {"celsius": 250, "log10_per_second": {"r²SCAN+rVV10": 2.2, "HSE06-D3(BJ)": -0.5, "rev-vdW-DF2": 2.8, "RPBE": -4.3, "ωB97M-V on a cluster": -1.5}, "spread_in_decades": 4.3}, {"celsius": 600, "log10_per_second": {"r²SCAN+rVV10": 2.3, "HSE06-D3(BJ)": 0.7, "rev-vdW-DF2": 2.7, "RPBE": -1.6, "ωB97M-V on a cluster": 0.1}, "spread_in_decades": 2.6}]}, {"of": "From the path's start over the saddle. The molecule can desorb instead, so this doesn't rank gases by how readily they react.", "rates": [{"celsius": 25, "log10_per_second": {"r²SCAN+rVV10": 5.2, "HSE06-D3(BJ)": 3.1, "rev-vdW-DF2": 7.3, "RPBE": null, "ωB97M-V on a cluster": 4.4}, "spread_in_decades": 4.2}, {"celsius": 250, "log10_per_second": {"r²SCAN+rVV10": 8.6, "HSE06-D3(BJ)": 7.4, "rev-vdW-DF2": 9.8, "RPBE": null, "ωB97M-V on a cluster": 8.1}, "spread_in_decades": 2.4}, {"celsius": 600, "log10_per_second": {"r²SCAN+rVV10": 10.4, "HSE06-D3(BJ)": 9.7, "rev-vdW-DF2": 11.1, "RPBE": null, "ωB97M-V on a cluster": null}}]}, {"of": "Backwards from the path's end over the saddle. The molecule can desorb instead, so this doesn't rank gases by how readily they react.", "rates": [{"celsius": 25, "log10_per_second": {"r²SCAN+rVV10": -6.1, "HSE06-D3(BJ)": -9.3, "rev-vdW-DF2": -4.6, "RPBE": null, "ωB97M-V on a cluster": -10.8}, "spread_in_decades": 6.2}, {"celsius": 250, "log10_per_second": {"r²SCAN+rVV10": 1.5, "HSE06-D3(BJ)": -0.4, "rev-vdW-DF2": 2.3, "RPBE": null, "ωB97M-V on a cluster": -1.3}, "spread_in_decades": 3.6}, {"celsius": 600, "log10_per_second": {"r²SCAN+rVV10": 5.5, "HSE06-D3(BJ)": 4.4, "rev-vdW-DF2": 6.0, "RPBE": null, "ωB97M-V on a cluster": 3.9}, "spread_in_decades": 2.1}]}]}, "notes": ["A separate search over sites and conformers found no product of this equation alone that lies more than 0.05 eV below this path's.", "HSE06-D3(BJ)'s values, and any that build on them, are less sure for the path's end, where r²SCAN+rVV10's gap is under 0.3 eV, since exact exchange on so few k-points can open a false gap."], "states": {"about": "All of these are r²SCAN+rVV10's, unless a key names another method. An atom's number is its place in the cell, and a bonded neighbour is any atom within about 1.3 times the sum of the covalent radii, which at a saddle can be a mere contact. Energies count from the surface before the step, with any arriving gas far away. An imaginary wavenumber is from DFT's curvature along a direction that the optimiser's model gave, so its size is roughly a lower limit. An atom's moment is that within its Voronoi cell. A slab's gap and edges are those of the whole thin slab at its k-points, surface states and underside included, so they aren't the material's own. Those points omit Γ, so they can overstate even the slab's gap, and serve only to compare states. Where a molecule has no bound empty level, its LUMO is a state of its box. The dipole is the whole cell's, and is positive where its positive end is on top. Bader's charges are left out where their basins were doubtful, and on a slab with covalent bonds between like atoms, where their signs can mislead. Hirshfeld's are on another scale, and are usually several times smaller. ", "in_order": [{"state": "the surface before the step", "is": "a minimum", "bonded_neighbours_Å": {"Ge46": "Ge39 2.44, Ge40 2.44, Ge37 2.44"}, "hirshfeld_charges_e": {"Ge46": 0.01}, "moments_muB": {"cell": 1.0, "Ge46": 0.6}, "gap_eV": {"r²SCAN+rVV10": 0.54, "HSE06-D3(BJ)": 0.88}, "band_edges_from_the_vacuum_eV": {"r²SCAN+rVV10": {"highest_filled": -4.71, "lowest_empty": -4.17}, "HSE06-D3(BJ)": {"highest_filled": -4.88, "lowest_empty": -4.0}}, "dipole_e_Å": -0.03}, {"state": "the arriving gas", "is": "a molecule of SF₄", "lengths_Å": {"F73–S72": 1.56}, "bonded_neighbours_Å": {"S72": "F73 1.56, F74 1.56, F75 1.67, F76 1.67", "F73": "S72 1.56"}, "hirshfeld_charges_e": {"S72": 0.54, "F73": -0.07}, "homo_lumo_gap_eV": {"r²SCAN+rVV10": 5.7, "HSE06-D3(BJ)": 7.05}}, {"state": "the path's start", "is": "a minimum", "energy_eV": -0.54, "lengths_Å": {"Ge46–F73": 2.99, "F73–S72": 1.6}, "bonded_neighbours_Å": {"Ge46": "Ge39 2.43, Ge37 2.43, Ge40 2.44, S72 2.59", "S72": "F73 1.60, F74 1.62, F76 1.68, F75 1.70, Ge46 2.59", "F73": "S72 1.60"}, "hirshfeld_charges_e": {"Ge46": 0.03, "S72": 0.45, "F73": -0.09}, "moments_muB": {"cell": 1.0, "S72": 0.3, "Ge46": 0.28}, "gap_eV": {"r²SCAN+rVV10": 0.51, "HSE06-D3(BJ)": 0.86}, "dipole_e_Å": -0.43, "other_bonds_since_the_reactants": "Ge46–S72 formed"}, {"state": "the saddle", "is": "a saddle", "energy_eV": -0.06, "lengths_Å": {"Ge46–F73": 2.29, "F73–S72": 1.91}, "angles_deg": {"S72–F73–Ge46": 76}, "imaginary_wavenumber_per_cm": 260, "bonded_neighbours_Å": {"Ge46": "F73 2.29, Ge40 2.43, Ge37 2.43, Ge39 2.47, S72 2.61", "S72": "F74 1.59, F76 1.69, F75 1.70, F73 1.91, Ge46 2.61", "F73": "S72 1.91, Ge46 2.29"}, "hirshfeld_charges_e": {"Ge46": 0.1, "S72": 0.41, "F73": -0.2}, "moments_muB": {"cell": 1.0, "S72": 0.41, "F73": 0.17, "Ge46": 0.12}, "gap_eV": {"r²SCAN+rVV10": 0.48, "HSE06-D3(BJ)": 0.88}, "dipole_e_Å": -0.45}, {"state": "the path's end", "is": "a minimum", "energy_eV": -1.1, "lengths_Å": {"Ge46–F73": 1.79, "F73–S72": 2.7}, "bonded_neighbours_Å": {"Ge46": "F73 1.79, Ge37 2.44, Ge40 2.44, Ge39 2.44", "S72": "F74 1.57, F76 1.68, F75 1.69", "F73": "Ge46 1.79"}, "hirshfeld_charges_e": {"Ge46": 0.17, "S72": 0.44, "F73": -0.24}, "moments_muB": {"cell": 1.0, "S72": 0.67, "F76": 0.11, "F75": 0.11}, "gap_eV": {"r²SCAN+rVV10": 0.16, "HSE06-D3(BJ)": 0.6}, "dipole_e_Å": -0.3}, {"state": "the surface after the step", "is": "a minimum", "lengths_Å": {"Ge46–F73": 1.77}, "bonded_neighbours_Å": {"Ge46": "F73 1.77, Ge40 2.44, Ge39 2.44, Ge37 2.44", "F73": "Ge46 1.77"}, "hirshfeld_charges_e": {"Ge46": 0.17, "F73": -0.26}, "gap_eV": {"r²SCAN+rVV10": 1.48, "HSE06-D3(BJ)": 1.81}, "band_edges_from_the_vacuum_eV": {"r²SCAN+rVV10": {"highest_filled": -4.99, "lowest_empty": -3.51}, "HSE06-D3(BJ)": {"highest_filled": -5.17, "lowest_empty": -3.36}}, "dipole_e_Å": -0.22}, {"state": "the leaving gas", "is": "a molecule of SF₃", "bonded_neighbours_Å": {"S72": "F75 1.58, F76 1.67, F74 1.67"}, "hirshfeld_charges_e": {"S72": 0.45}, "moments_muB": {"molecule": 1.0, "S72": 0.67, "F74": 0.13, "F76": 0.13}, "homo_lumo_gap_eV": {"r²SCAN+rVV10": 2.12, "HSE06-D3(BJ)": 3.3}}]}, "structures": {"about": "Positions in Å of the reacting groups and the atoms that hold them, with the vacuum along +z. The minima and saddles are r²SCAN+rVV10's. The slab is periodic in its plane, so two bonded atoms may be printed a cell apart.", "the path's start": "Ge37 1.97 8.10 14.06; Ge39 4.01 4.59 14.04; Ge40 6.04 8.10 14.06; Ge46 4.00 6.93 14.70; S72 3.97 6.79 17.29; F73 4.65 8.23 17.31; F74 4.04 6.71 18.90; F75 5.53 6.12 17.22; F76 2.48 7.57 17.41", "the saddle": "Ge37 1.95 8.10 14.06; Ge39 4.00 4.58 14.05; Ge40 6.05 8.10 14.06; Ge46 4.00 6.96 14.69; S72 4.00 6.19 17.19; F73 4.04 8.04 16.71; F74 4.03 6.73 18.68; F75 5.69 6.30 17.17; F76 2.31 6.38 17.21", "the path's end": "Ge37 1.96 8.10 14.03; Ge39 4.00 4.59 14.09; Ge40 6.03 8.10 14.06; Ge46 3.99 6.94 14.73; S72 4.60 5.16 18.33; F73 3.91 7.03 16.51; F74 4.36 6.44 19.22; F75 6.13 5.77 17.96; F76 2.95 4.84 18.44"}, "notes_on_the_results": {"doubts": ["The relaxation of the leaving gas ran out of steps, with a largest force of 0.04 eV/Å."]}, "run_times": ["search for the step's paths with the learned potential PET-MAD and D3(BJ) (76 atoms): 945 s on 16 vCPUs (AMD EPYC).", "starts for a second search with the learned potential PET-MAD and D3(BJ) (76 atoms): 305 s on 8 vCPUs (AMD EPYC).", "searches for saddles and their ends with a learned potential, and not DFT (76 atoms): 43 s on one shared H100.", "single points on a second search's paths with the learned potential PET-MAD and D3(BJ) (76 atoms): 108 s on 4 vCPUs (AMD EPYC).", "search for the lowest product with the learned potential PET-MAD and D3(BJ) (76 atoms): 90 s on 16 vCPUs (AMD EPYC).", "first guesses at the step's saddles with the learned potential PET-MAD and D3(BJ) (76 atoms): 282 s on 16 vCPUs (AMD EPYC).", "relaxations with a learned potential, and not DFT (72 atoms): 4 s on one shared H100.", "checks of the proposed structures with the learned potential PET-MAD and D3(BJ) (76 atoms): 32 s on 8 vCPUs (AMD EPYC).", "single points of a molecule or a capped cluster in HSE06-D3(BJ), ωB97M-V, r²SCAN+rVV10, in a triple-zeta basis, in PySCF, 4 runs (4 to 14 atoms): 43 to 198 s each on 8 vCPUs (AMD EPYC, Intel Xeon).", "single points of a molecule or a capped cluster in HSE06-D3(BJ), ωB97M-V, r²SCAN+rVV10, in a triple-zeta basis, in PySCF, 3 runs (18 atoms): 337 to 463 s each on 16 vCPUs (AMD EPYC, Intel Xeon)."]}